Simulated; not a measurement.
{"formula": "Rb2Cu2PaTe4", "space_group": "C2/m", "property": "magnetic ground state among collinear orders", "method": {"name": "r²SCAN+rVV10", "program": "dft", "known_error": "On compounds of Ce, Yb and the actinides in our tests, it told rightly whether a magnet has a net moment or is an antiferromagnet in 29 of 41, and gave moments to 30 of 43 that have no magnetic order. Its competing phases and elements may have used any of our builds. Put on one zero, their energies agreed within 0.13 meV per atom in nine of ten, but about one magnetic run in fifty ended in another state."}, "notes": ["The moments are spins alone, and a site's is that within a sphere whose radius is about 0.4 of its atom's shortest bond.", "The values with spin–orbit coupling rest on a further run, with no atom moved and the spins started along c. All the others leave it out.", "Few compounds of Pa have been made, so a missing competing phase is likelier than usual.", "A partly filled 5f shell has several states in r²SCAN, and a calculation can end in one that is up to 0.1 eV per atom above the lowest, with another gap and another ranking of the magnetic orders.", "The moments on protactinium are the spins alone, without the orbital moment, which opposes the spin and is usually as large or larger. The real moments on protactinium, and their order, may be quite different, or they may vanish.", "With moments on an open 5f shell, the gap in r²SCAN+rVV10 was typically one to two thirds of HSE06's in our tests, both without spin–orbit coupling, which may narrow them.", "With spin–orbit coupling a gap in r²SCAN+rVV10 is usually too narrow, so it needn't be nearer the real one than the gap without."], "caution": "Some of these results are doubtful; see the notes after them.", "structure": {"cell": {"a": 15.967, "b": 4.391, "c": 8.546, "beta": 109.02}, "sites": [["Rb", "4i", 0.1376, 0, 0.5612], ["Cu", "4i", 0.3221, 0, 0.0111], ["Pa", "2a", 0, 0, 0], ["Te", "4i", 0.2014, 0, 0.1717], ["Te", "4i", 0.4788, 0, 0.2398]], "relaxed_in": "r²SCAN+rVV10", "starting_structure": "a calculated one from the Alexandria database"}, "values": {"magnetic_order": "antiferromagnetic", "kind_of_order_is_decided_in_this_method": true, "net_moment_μB_per_formula_unit": 0.0, "site_moments_μB": {"Pa": [1.07, -1.07]}, "with_spin_orbit": {"sizes_of_spin_moments_μB": {"Pa": 0.97}}, "without_it_on_the_same_k_points": {"sizes_of_spin_moments_μB": {"Pa": 1.07}}, "list_of_orders": [{"order": "spins opposed in none of the Pa–Pa pairs at 4.30 Å, all at 8.22 Å and all at 8.66 Å", "energy_meV_per_magnetic_atom": -3.1}, {"order": "spins opposed in none of the Pa–Pa pairs at 4.30 Å, half at 8.22 Å and all at 8.66 Å", "energy_meV_per_magnetic_atom": -3.1}, {"order": "spins opposed in none of the Pa–Pa pairs at 4.30 Å, none at 8.22 Å and all at 8.66 Å", "energy_meV_per_magnetic_atom": -3.0}, {"order": "spins opposed in none of the Pa–Pa pairs at 4.30 Å, all at 8.22 Å and none at 8.66 Å", "energy_meV_per_magnetic_atom": 0.0}, {"order": "parallel spins", "energy_meV_per_magnetic_atom": 0}, {"order": "the ground state's order (spins opposed in all of the Pa–Pa pairs at 4.30 Å, half at 8.22 Å and all at 8.66 Å)", "energy_meV_per_magnetic_atom": 14.0}]}, "ground_state": {"method": "r²SCAN+rVV10", "program": "dft", "energy_above_hull_meV_per_atom": 0}, "notes_on_the_results": {"notes": ["By their coarse meshes of k-points, the list's energies can be several meV off.", "Spins are opposed in all of the Pa–Pa pairs at 4.39 Å. The spins form alternating (1 1 −1) layers, 3.9 Å apart.", "This is the lowest state found from nine collinear starts. The list's distances and energies, per Pa, are from rougher runs with fewer k-points, on the structure to which parallel spins first relaxed. With the two compared states relaxed and with the full k-points, this state lies 3.2 meV per Pa below parallel spins. The order that is lowest in the list ends 8.3 meV per Pa above this one. It seems to lack the change of structure that this one has. So that difference may be no coupling of the spins, and the pattern of the opposed spins is in doubt. The list leaves out further states, from +14.0 up. In the list, the states at 0.0 and 0 are metals.", "This order ends lower than in the list, after a relaxation that strains the crystal by up to 2.1% and shifts atoms by up to 0.05 Å.", "Parallel spins gain 8.1 meV per Pa by a distortion that changes the crystal's symmetry, to which an opposed order led, and the comparison allows for that. Much of that gain may come from another filling of the f orbitals, and not from the atoms' moves.", "The ground state's band edges weren't searched for again with spin–orbit coupling, so its gap with that may be too wide."]}}